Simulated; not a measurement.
{"formula": "Sc4AuAlC2", "space_group": "P-6m2", "property": "Bader charges", "method": {"name": "r²SCAN, with Bader's analysis of the density", "program": "our DFT code", "known_error": "In our tests on over 100 crystals, our DFT code's and VASP's mean charges of an element differed by 0.01 e in the median, and by about 0.3 e at most, in perchlorates, where our DFT code's match a calculation with all the electrons."}, "notes": ["A Bader charge is not an oxidation state: in a salt it's usually smaller, and in an alloy it also counts how the atoms share the space.", "Our own script averages the atoms' charges, and gives any maximum of the density on a bond between two like atoms of a non-metal or metalloid to those atoms.", "Electrons between the atoms, as in an electride, count as an atom's unless the density has a maximum there.", "The values leave out spin–orbit coupling."], "caution": "The crystal's structure or ground state is in some doubt; see the notes after the results.", "values": {"mean_charges_e": {"Sc": 1.65, "Au": -1.08, "Al": -1.13, "C": -2.2}, "mean_basin_volumes_Å3": {"Sc": 10.7, "Au": 27.7, "Al": 31.5, "C": 17.7}}, "structure": {"cell": {"a": 3.348, "c": 14.157}, "sites": [["Sc", "2g", 0, 0, 0.3275], ["Sc", "2h", "1/3", "2/3", 0.1548], ["Au", "1a", 0, 0, 0], ["Al", "1d", "1/3", "2/3", 0.5], ["C", "2i", "2/3", "1/3", 0.2377]], "relaxed_in": "r²SCAN", "starting_structure": "a calculated one from the Open Quantum Materials Database"}, "ground_state": {"method": "r²SCAN", "program": "our DFT code", "energy_above_hull_meV_per_atom": 101, "magnetic_order": "ferromagnetic"}, "notes_on_the_results": {"notes": ["The remaining notes are on the crystal's structure and ground state.", "DFT often gives a metal weak moments that the real one lacks, so this one's may not be real."]}, "run_times": {"this_property": ["Our DFT code, r²SCAN single point with Bader charges (8 atoms, 900 k-points, spin-polarised): 89 s on 4 vCPUs (Intel Xeon)."]}}